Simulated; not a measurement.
{"series": "Hf(CH3O)(MeCp)2* → Hf(CH3O)(MeCp)* + (MeCp)* (MeCp is methylcyclopentadienyl, C6H7), on the clean faces of conductors", "what_changes": "the face", "about": "These values are gathered from the members' own records, and the series may have further members that aren't given here. A pair of members is compared in the methods that have both. The methods disagree on it if two put it in opposite orders, each by more than any stated margin, and it's otherwise too close to tell if one is within that margin. Signs are counted likewise. A percentage is null where the mean size is within the margin. Agreement between methods doesn't show that they're right.", "quantities": [{"quantity": "the reaction's energy, in eV", "methods_and_checks": ["Plane-wave PAW DFT. rev-vdW-DF2 made the structures and vibrations, from starts that learned potentials proposed, and r²SCAN+rVV10, optB88-vdW and RPBE are single points on those structures. optB88-vdW is close kin to rev-vdW-DF2, so their agreement shows little, and RPBE has no dispersion, so it binds large fragments too weakly. A star marks what is adsorbed. Each fragment is alone in its cell on a clean face, where a film that grows is crowded and rough. Energies are electronic, with no zero-point energy unless they say so. Against 9 binding energies of H, O and small molecules on Ru, Rh and Ir, derived from measurements, the mean absolute error was 0.33 eV (29% of the mean size) in rev-vdW-DF2, 0.49 (43%) in r²SCAN+rVV10, 0.33 (29%) in optB88-vdW and 0.29 (25%) in RPBE. In rev-vdW-DF2, all of them were too strong. RPBE's error is mostly that of NH₃ and two alkanes, which it binds too weakly or not at all. In rev-vdW-DF2, 7 differences between them of over 0.2 eV (0.61 on average) were 25% off, and 100% had the right sign. So rev-vdW-DF2 missed our pass mark (0.2 eV and 25%, with differences under 50% off and 85% right in sign). Trends between faces are barely tested. No measured case had a halogen, a precursor or a large ligand, or was on Mo or a compound. In all 26 whole reactions that were checked against tabulated enthalpies (of metal halides, carbonyls and RuO₄), all four methods put the way from the gaseous precursor to the film too far uphill, by a mean 1.6 to 1.9 eV a molecule (47% to 57% of the mean size). Their spread doesn't show this error, and how it's shared among the steps is unknown."], "members": [{"member": "HfN(100)", "r²SCAN+rVV10": -0.55, "optB88-vdW": -0.59, "RPBE": -0.69}, {"member": "HfSi(210)", "rev-vdW-DF2": -0.37, "r²SCAN+rVV10": -0.23, "optB88-vdW": -0.26, "RPBE": -0.44}]}, {"quantity": "the barrier, as the rise from the reactants to the highest of them, the top and the products, in eV", "methods_and_checks": ["Plane-wave PAW DFT. rev-vdW-DF2 made the structures and vibrations, from starts that learned potentials proposed, and r²SCAN+rVV10, optB88-vdW and RPBE are single points on those structures. optB88-vdW is close kin to rev-vdW-DF2, so their agreement shows little, and RPBE has no dispersion, so it binds large fragments too weakly. A star marks what is adsorbed. Each fragment is alone in its cell on a clean face, where a film that grows is crowded and rough. Energies are electronic, with no zero-point energy unless they say so. Against 15 barriers of small molecules on Ru, Rh, Ir and NiAl, derived from measurements (three are those of functionals that match molecular beams, one of them RPBE), the mean absolute error was 0.41 eV (46% of the mean size) in rev-vdW-DF2, 0.50 (55%) in r²SCAN+rVV10, 0.35 (39%) in optB88-vdW and 0.16 (18%) in RPBE. On average rev-vdW-DF2 put the 7 from the gas 0.56 eV (77%) too low, the 5 splittings on the surface 0.29 eV (31%) too low and the 3 recombinations 0.28 eV (22%) too high. In rev-vdW-DF2, 29 differences between them of over 0.2 eV (0.87 on average) were 58% off, and 86% had the right sign. So rev-vdW-DF2 missed our pass mark (0.2 eV and 25%, with differences under 50% off and 85% right in sign). RPBE met it. Trends between faces are barely tested. No measured case had a halogen, a precursor or a large ligand, or was on Mo or a silicide. In all 26 whole reactions that were checked against tabulated enthalpies (of metal halides, carbonyls and RuO₄), all four methods put the way from the gaseous precursor to the film too far uphill, by a mean 1.6 to 1.9 eV a molecule (47% to 57% of the mean size). Their spread doesn't show this error, and how it's shared among the steps is unknown."], "members": [{"member": "HfN(100)", "note": "On the lowest proposed path DFT couldn't converge this step's saddle, so the barrier is only an estimate, which may be too high or too low.", "rev-vdW-DF2": 0.23, "r²SCAN+rVV10": 0.16, "optB88-vdW": 0.12, "RPBE": 0.26}, {"member": "HfSi(210)", "r²SCAN+rVV10": 0.73, "optB88-vdW": 0.69, "RPBE": 0.74}]}]}